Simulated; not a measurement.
{"formula": "ZrBi2", "space_group": "Pnnm", "property": "relaxed structure and formation energy", "method": {"name": "r²SCAN+rVV10", "program": "dft", "known_error": "On compounds with a large volume per atom in our tests, it missed measured formation enthalpies by 0.06 eV per atom and volumes by 1.7% on average. Its competing phases and elements may have used one too. Put on one zero, their energies agreed within 0.13 meV per atom in nine of ten, but about one magnetic run in fifty ended in another state."}, "notes": ["A learned potential took the relaxation's first steps, and DFT finished it. No distortion of lower symmetry was looked for, except any that an order of spins or orbitals brings, so the crystal may be unstable against one.", "The hull is built from a list of measured and predicted phases of these elements, in the same method. Most of those were relaxed by a learned potential and then loosely by DFT, which in a few left the potential's cell as it was.", "In our tests the cohesive energies of 22 transition metals missed by 0.4 eV per atom on average, and a compound carries its elements' errors in proportion.", "Without spin–orbit coupling, which lowers free atoms of Tl, Pb, Bi and Po, the cohesive energy is too high.", "The states at the Fermi level are averaged over about 0.1 eV.", "A label such as Zr1 counts that element's sites, in the structure's order."], "caution": "Some of these results are doubtful; see the notes after them.", "structure": {"cell": {"a": 10.303, "b": 15.545, "c": 4.024}, "sites": [["Zr", "4g", 0.0214, 0.2488, 0], ["Zr", "4g", 0.1639, 0.506, 0], ["Bi", "4g", 0.122, 0.0571, 0], ["Bi", "4g", 0.2671, 0.6995, 0], ["Bi", "4g", 0.344, 0.348, 0], ["Bi", "4g", 0.4875, 0.8944, 0]], "relaxed_in": "r²SCAN+rVV10", "before_relaxation": {"source": "a calculated one from the Materials Project", "space_group": "Pnnm", "cell": {"a": 10.354, "b": 15.615, "c": 4.054}, "sites": [["Zr", "4g", 0.0222, 0.2489, 0], ["Zr", "4g", 0.1638, 0.506, 0], ["Bi", "4g", 0.1224, 0.0573, 0], ["Bi", "4g", 0.2666, 0.7, 0], ["Bi", "4g", 0.3454, 0.3481, 0], ["Bi", "4g", 0.4872, 0.8945, 0]]}}, "values": {"formation_energy_eV_per_atom": -0.387, "energy_above_hull_meV_per_atom": 0, "cohesive_energy_eV_per_atom": 4.08, "band_gap_eV": 0.0, "states_at_fermi_level_per_eV_per_atom": 0.21, "unenhanced_sommerfeld_coefficient_mJ_per_K2_per_mol_of_atoms": 0.5, "density_g_per_cm3": 10.5, "volume_Å3_per_atom": 26.85, "magnetic_order": "none", "formation_energy_with_spin_orbit_eV_per_atom": -0.36, "band_gap_with_spin_orbit_eV": 0.0, "states_at_fermi_level_with_spin_orbit_per_eV_per_atom": 0.26, "dimensions_of_bonding": 3, "is_polar": false, "nearest_neighbours_Å": {"Zr–Bi": 3.03, "Bi–Bi": 3.08}, "neighbours": {"Zr1": "9 Bi (8 at 3.03 to 3.16 and 1 at 3.66 Å)", "Zr2": "8 Bi at 3.08 to 3.19 Å and 1 Zr at 3.38 Å", "Bi1": "3 Bi (1 at 3.08 and 2 at 3.20 Å) and 3 Zr (2 at 3.09 and 1 at 3.16 Å)", "Bi2": "4 Zr (2 at 3.06, 1 at 3.08 and 1 at 3.19 Å) and 4 Bi (2 at 3.20 and 2 at 3.27 Å)", "Bi3": "4 Zr (1 at 3.08, 2 at 3.11 and 1 at 3.66 Å) and 2 Bi at 3.27 Å", "Bi4": "6 Zr (2 at 3.03, 2 at 3.08 and 2 at 3.12 Å) and 1 Bi at 3.29 Å"}, "lowest_mixture_of_other_formulas": [{"formula": "Zr3Bi5", "space_group": "P-4n2", "share_of_atoms": 0.889, "formation_energy_eV_per_atom": -0.402, "structure_is_from": "the Materials Project"}, {"formula": "Bi", "share_of_atoms": 0.111}], "energy_above_that_mixture_meV_per_atom": -29}, "notes_on_the_results": {"notes": ["The values with spin–orbit coupling rest on a further run, with no atom moved. All the others leave it out. In our tests on four compounds of Pb, formation energies lay 0.12 eV per atom below measured enthalpies on average without the coupling, and 0.03 below with it. The coupling's change in the states at the Fermi level is only rough, above all near a band's edge, since its tetrahedra aren't corrected for the bands' curvature.", "The formation energy is relative to ω-Zr (lower in r²SCAN+rVV10 than its usual form) and rhombohedral Bi.", "Learned potentials relaxed some other structures of this formula and put them higher, and DFT didn't calculate them, so one may still be lower. The nearest is in space group Pnma, and is estimated to lie about 20 meV per atom higher.", "The relaxed crystal is itself among the listed phases, one from the Materials Project, and the Materials Project or the COD lists a sample in its space group.", "No lower state came from starting with parallel spins."]}, "run_times": {"relaxation_and_ground_state": ["r²SCAN+rVV10 single point, 5 runs (24 atoms): from 12 s (60 k-points, light settings) to 27 s (168 k-points) on 16 vCPUs (AMD EPYC), summing to 97 s.", "r²SCAN+rVV10 relaxation (24 atoms, 60 k-points, 6 steps): 29 s on 16 vCPUs (AMD EPYC).", "r²SCAN+rVV10 single point with band energies (24 atoms, 72 k-points, bands at 102 k-points): 49 s on 16 vCPUs (AMD EPYC).", "r²SCAN+rVV10 single point with density of states (24 atoms, 32 k-points, 256-point k-mesh for the density of states): 27 s on 16 vCPUs (AMD EPYC).", "r²SCAN+rVV10+SOC single point with density of states (24 atoms, 32 k-points, 256-point k-mesh for the density of states): 2.1 min on 16 vCPUs (AMD EPYC).", "Together these used 88 vCPU-minutes."]}}